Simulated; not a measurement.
{"property": "formation energy and charge levels of a defect in a 2D semiconductor or insulator", "host": "monolayer PtSe₂ (1T)", "formula": "PtSe2", "defect": "Au on a site of Pt", "symbol": "Au_Pt", "series": ["Atoms on a site of Pt, in monolayer PtSe₂, with what is put in changing", "Monolayers with Au on the site of a cation, with the host changing"], "method": "Plane-wave PAW DFT in our DFT code, on a free-standing monolayer that repeats only in its plane, with no symmetry and no vibrations. r²SCAN+rVV10 made 62 rough relaxations in a cell of 36 sites at one k-point, from different sites, remade bonds, random moves and net spins, and from the lowest neutral shapes among 120 relaxations in the learned potential PET-MAD and in another. r²SCAN+rVV10 relaxed the lowest few at each charge in the main cell of 75 sites at Γ, and HSE06, which has no dispersion here, relaxed the lowest few of those, and each charge's shape at the next. r²SCAN+rVV10 also tried HSE06's lowest. rev-vdW-DF2 relaxed only r²SCAN+rVV10's lowest, or failing that HSE06's. Each of these three functionals has its own lattice, which is held. Forces were brought under 0.025 eV/Å. The charges from −2 to +2 were tried. The screened hybrid is a single point on HSE06's structure. It is r²SCAN with a share of exact exchange that follows the sheet's calculated screening, from 6% at short range to 100% at long range. Spin–orbit coupling is only in the values that name it, which are single points with any moment along the normal. Each listed charge's lowest state in the main cell was tested by our DFT code's search for lower electronic states. A charged cell is corrected to a lone defect by our own form of the dielectric-slab correction (after Komsa and others, Phys. Rev. X 4, 031044), with r²SCAN+rVV10's static polarisabilities and the far atoms' potentials.", "lab_check_and_known_error": "This kind missed its lab check for levels, sites and ionisation energies, and passed it for the type of doping. The levels were measured by tunnelling in Mo and W dichalcogenides on substrates, while these sheets are free, and are themselves uncertain by 0.1 to 0.35 eV. With spin–orbit shifts added, HSE06's one-electron levels missed 21 measured depths by 0.30 eV on average (14% of the gap, against a mark of 10%), mostly by being shallower, and ordered 87% of clearly different pairs rightly. Its charge transition levels missed 12 by 0.29 eV (15%), the screened hybrid's by 0.27 (14%), and both ordered only 55% rightly. HSE06 had the measured type of doping in 24 of 26 cases, and the site, shape or spin in 10 of 14, some of them measured on thicker crystals, and two hosts' ionisation energies missed by 3% on average. Before doubtful measurements were set aside those were 25 of 29, 10 of 15 and, for three hosts, 6%. No formation energy was checked against a measurement. In r²SCAN+rVV10, and mostly in Mo and W dichalcogenides, a cell about twice as large moved formation energies and levels by 0.02 eV on average (under 1% of the mean energy or gap), though a shallow carrier's can move by 0.2. In that functional VASP repeated 49 formation energies to 0.02 eV on average (0.7% of their mean size), and 99 levels to under 0.01 eV (0.3% of the gap). In 59 cases from across this kind, a search with three times the starts found an HSE06 state that was over 0.1 eV lower (4% of a typical gap) at 10 of 195 charges, by up to 0.85 eV, though at none in a Mo or W dichalcogenide.", "definitions": "A defect counts as named while its guests stay near their sites and no other atom leaves its own by most of a bond. Other defects of the same atoms, such as swaps, weren't searched in full. Charge transition levels are thermodynamic, between the lowest shapes and spins found at each charge, and include the weakly screened energy of charging a sheet in vacuum. Of the band gaps, only the screened hybrid's and G₀W₀'s have that energy too, so a level just beyond another method's edge (a negative depth) can be inside a free sheet's gap. The screened hybrid's depths can be a few tenths of an eV too large, as its gap is mostly wider than G₀W₀'s and lacks spin–orbit coupling. A substrate or a dielectric would narrow the gap, and make donors and acceptors shallower. A carrier spreads over the cell if its mean weight on the outer half of the atoms is over 60% of that on all. A charge that is only such a carrier isn't counted, and a method that doesn't hold a charge has no value for its levels. A defect that is positive at mid-gap acts as a donor, and one that is negative as an acceptor, while a neutral one may still be a deep trap. There two charges are given where a level lies within 0.1 eV, and a neutral defect's spread carrier counts as given up. The screening length is 2π times the in-plane polarisability. One-electron levels are Kohn–Sham eigenvalues above that method's valence band, aligned by the far atoms with no charge correction. They're among the ten bands on either side of the last filled one, less those that spread over the cell. Without spin or spin–orbit coupling each holds two electrons. HSE06's solid reservoirs have r²SCAN+rVV10's cells, which are scaled to its own minimum unless they hold layers, chains or molecules. In a limit that is rich in one of the host's elements, the monolayer sets the other's, and no further compound is considered. A method in which the monolayer is unstable against its elements has no such limits. Heights count from the bent sheet, and nearest atoms are in Å from the defect's middle, with z along the normal. Moments are Hirshfeld's. A small v is a vacancy.", "notes": ["HSE06 suits metals poorly, so its formation energies that rest on metallic Pt are less sure, though the levels don't rest on that. In HSE06, r²SCAN+rVV10 and rev-vdW-DF2 that metal has a cohesion of about 4.9, 6.1 and 5.9 eV an atom.", "At the charge +2, r²SCAN+rVV10 didn't hold a further hole at the defect.", "In HSE06 the level to the charge -2 lies well inside the conduction band, and isn't listed."], "host_values": {"lattice_constants_Å": {"HSE06": [3.692], "r²SCAN+rVV10": [3.684], "rev-vdW-DF2": [3.719]}, "bonds_in_HSE06_Å": {"Pt–Se": [2.5]}, "band_gap_eV": {"HSE06": 1.98, "screened hybrid": 2.47, "r²SCAN+rVV10": 1.57, "rev-vdW-DF2": 1.3, "r²SCAN+rVV10 with spin–orbit coupling": 1.4, "G₀W₀ from r²SCAN, on HSE06's structure": 2.35}, "valence_band_from_the_vacuum_eV": {"HSE06": -6.13, "screened hybrid": -6.44, "r²SCAN+rVV10": -5.95, "rev-vdW-DF2": -5.86, "r²SCAN+rVV10 with spin–orbit coupling": -5.75}, "static_screening_length_in_r²SCAN+rVV10_Å": 45.9, "formation_energy_eV_per_formula_unit": {"HSE06": -1.55, "r²SCAN+rVV10": -1.06, "rev-vdW-DF2": -0.88}}, "formation_energy_when_neutral_eV": {"from fcc Au and fcc Pt": {"HSE06": 2.36, "r²SCAN+rVV10": 1.94, "rev-vdW-DF2": 1.74}, "on the two limits": "They are lower bounds, since a guest's own compounds with the host's elements may form first, which can raise them by several eV.", "Pt-rich, with Au from fcc Au": {"HSE06": 2.36, "r²SCAN+rVV10": 1.94, "rev-vdW-DF2": 1.74}, "Se-rich, with Au from fcc Au": {"HSE06": 0.81, "r²SCAN+rVV10": 0.87, "rev-vdW-DF2": 0.86}}, "charge_with_the_Fermi_level_at_mid_gap": {"HSE06": "0", "screened hybrid": "0", "r²SCAN+rVV10": "0", "rev-vdW-DF2": "0"}, "charges_stable_within_the_gap": {"HSE06": [1, 0, -1], "screened hybrid": [1, 0, -1]}, "charge_transition_levels": [{"transition": "(+1/0)", "from_the_vacuum_eV": {"HSE06": -5.61, "screened hybrid": -5.62, "r²SCAN+rVV10": -5.57, "rev-vdW-DF2": -5.55, "r²SCAN+rVV10 with spin–orbit coupling": -5.55}, "above_the_valence_band_eV": {"HSE06": 0.52, "screened hybrid": 0.83, "r²SCAN+rVV10": 0.38, "rev-vdW-DF2": 0.31, "r²SCAN+rVV10 with spin–orbit coupling": 0.2}, "below_the_conduction_band_eV": {"HSE06": 1.46, "screened hybrid": 1.65, "r²SCAN+rVV10": 1.19, "rev-vdW-DF2": 0.99, "r²SCAN+rVV10 with spin–orbit coupling": 1.19}}, {"transition": "(0/-1)", "from_the_vacuum_eV": {"HSE06": -4.79, "screened hybrid": -4.74, "r²SCAN+rVV10": -4.69, "rev-vdW-DF2": -4.75, "r²SCAN+rVV10 with spin–orbit coupling": -4.67}, "above_the_valence_band_eV": {"HSE06": 1.34, "screened hybrid": 1.71, "r²SCAN+rVV10": 1.26, "rev-vdW-DF2": 1.11, "r²SCAN+rVV10 with spin–orbit coupling": 1.08}, "below_the_conduction_band_eV": {"HSE06": 0.63, "screened hybrid": 0.77, "r²SCAN+rVV10": 0.31, "rev-vdW-DF2": 0.19, "r²SCAN+rVV10 with spin–orbit coupling": 0.31}}], "agreement_of_the_methods": "HSE06, r²SCAN+rVV10 and rev-vdW-DF2 agree on the sign of the formation energy from the elements, and span 0.62 eV, or 26% of the largest. HSE06, screened hybrid, r²SCAN+rVV10 and rev-vdW-DF2 agree on its charge at mid-gap. From the vacuum, the 4 functionals' (+1/0) levels span 0.07 eV, or 4% of HSE06's gap. From the vacuum, the 4 functionals' (0/-1) levels span 0.10 eV, or 5% of HSE06's gap.", "states": [{"charge": 1, "method": "HSE06", "net_spin_μB": 0, "structure": "One Au lies on a site of Pt, with 6 Se at 2.54 Å.", "Bader_charges_e": ["Au +0.15"], "one_electron_levels_in_the_gap_eV": {"HSE06": ["1.23 (×2): empty, 72% on Se, 18% on Au, 10% on Pt"], "r²SCAN+rVV10 with spin–orbit coupling": ["0.64 (×4): empty", "1.39 (×2): empty"]}, "charge_correction_eV": 0.75, "nearest_atoms": ["Au 0.00 0.00 0.00", "Se 1.88 -1.08 1.32", "Se 0.00 2.17 1.32", "Se 1.88 1.08 -1.32", "Se -1.88 -1.08 1.32", "Se 0.00 -2.17 -1.32", "Se -1.88 1.08 -1.32", "Pt -1.85 3.21 0.00", "Pt 1.85 -3.21 0.00", "Pt 3.70 0.00 0.00", "Pt 1.85 3.21 0.00", "Pt -1.85 -3.21 0.00", "Pt -3.70 0.00 0.00"]}, {"charge": 0, "method": "HSE06", "net_spin_μB": 1, "structure": "One Au lies on a site of Pt, with 6 Se at 2.52 (×4) and 2.76 (×2) Å.", "largest_moments_μB": ["Se 0.29", "Se 0.29", "Au 0.17"], "Bader_charges_e": ["Au +0.18"], "one_electron_levels_in_the_gap_eV": {"HSE06": ["0.42: up, filled, 76% on Se, 16% on Au, 9% on Pt", "1.62: up, empty, 69% on Se, 17% on Au, 14% on Pt", "0.17: down, filled, 85% on Se, 11% on Pt", "1.43: down, empty, 72% on Se, 16% on Au, 12% on Pt", "1.70: down, empty, 68% on Se, 16% on Au, 16% on Pt"], "r²SCAN+rVV10 with spin–orbit coupling": ["0.41: filled", "0.91: empty", "1.01: empty", "1.09: empty"]}, "nearest_atoms": ["Au 0.00 0.00 0.00", "Se -0.04 2.16 1.28", "Se 1.89 1.05 -1.28", "Se -1.89 -1.05 1.28", "Se 0.04 -2.16 -1.28", "Se 2.03 -1.17 1.45", "Se -2.03 1.17 -1.45", "Pt 1.85 3.20 0.00", "Pt -1.85 -3.20 0.00", "Pt -1.87 3.21 -0.04", "Pt 1.87 -3.21 0.04", "Pt 3.72 -0.01 0.04", "Pt -3.72 0.01 -0.04"]}, {"charge": -1, "method": "HSE06", "net_spin_μB": 0, "structure": "One Au lies on a site of Pt, with 6 Se at 2.48 (×4) and 3.06 (×2) Å.", "Bader_charges_e": ["Au +0.19"], "one_electron_levels_in_the_gap_eV": {"HSE06": ["0.45: filled, 85% on Se, 13% on Pt", "0.61: filled, 79% on Se, 11% on Au, 11% on Pt"], "r²SCAN+rVV10 with spin–orbit coupling": ["0.36 (×2): filled", "0.58 (×2): filled"]}, "charge_correction_eV": 0.75, "nearest_atoms": ["Au 0.00 0.00 0.00", "Se -0.07 2.15 1.24", "Se 1.90 1.01 -1.24", "Se -1.90 -1.01 1.24", "Se 0.07 -2.15 -1.24", "Se -2.25 1.30 -1.62", "Se 2.25 -1.30 1.62", "Pt 1.84 3.19 0.00", "Pt -1.84 -3.19 0.00", "Pt -3.74 0.03 -0.08", "Pt -1.89 3.22 -0.08", "Pt 1.89 -3.22 0.08", "Pt 3.74 -0.03 0.08"], "next_states_found": [{"higher_by_eV": {"HSE06": 0.28}, "net_spin_μB": 2, "structure": "One Au lies on a site of Pt, with 6 Se at 2.64 Å."}]}], "lowest_neutral_shapes_of_the_search": [{"method": "r²SCAN+rVV10, roughly, in the small cell", "above_the_lowest_eV": 0.0, "net_spin_μB": 1, "structure": "One Au lies on a site of Pt, with 6 Se at 2.53 (×4) and 2.73 (×2) Å."}, {"method": "r²SCAN+rVV10, roughly, in the small cell", "above_the_lowest_eV": 2.06, "net_spin_μB": 1, "structure": "One Au lies 1.75 Å along the normal and 0.72 Å sideways from a site of Pt, with 3 Se at 2.38, 2.41 and 2.74 Å. From it, that site's other neighbours are 3 Se at 3.36, 3.58 and 4.21 Å. Of the host's atoms, these have drawn together: Se–Se from 3.40 to 2.46 Å. The sheet bends by 0.2 Å across the cell."}], "run_times": ["r²SCAN+rVV10 single point in our DFT code (36 atoms): 16 s on 4 vCPUs (AMD EPYC).", "r²SCAN+rVV10 rough relaxations of the search, up to eight in turn, in our DFT code, 16 runs (36 atoms): 24 to 1,435 s each on 4 vCPUs (AMD EPYC, Intel Xeon).", "relaxations with a learned potential, and not DFT (36 atoms): 2 s on one shared H100.", "relaxations with the learned potential PET-MAD, and not DFT (36 atoms): 45 s on 16 vCPUs (Intel Xeon).", "r²SCAN+rVV10 single point in our DFT code, 6 runs (75 atoms): 33 to 168 s each on 16 vCPUs (AMD EPYC, Intel Xeon).", "r²SCAN+rVV10 relaxation in our DFT code, 10 runs (75 atoms): 65 to 364 s each on 16 vCPUs (AMD EPYC, Intel Xeon).", "HSE06 single point in our DFT code (75 atoms): 15 s on one H200.", "HSE06 relaxation in our DFT code, 5 runs (75 atoms): 89 to 328 s each on 16 vCPUs (AMD EPYC).", "HSE06 relaxation in our DFT code, 4 runs (75 atoms): 11 to 33 s each on one H200.", "HSE06 relaxation in our DFT code (75 atoms): 15 s on one H100.", "HSE06 search for a lower electronic state in our DFT code, 3 runs (75 atoms): 28 to 37 s each on one H200.", "r²SCAN+rVV10 search for a lower electronic state in our DFT code, 4 runs (75 atoms): 228 to 381 s each on 16 vCPUs (AMD EPYC).", "screened hybrid single point in our DFT code (75 atoms): 23 s on one H200.", "screened hybrid single point with a search for a lower electronic state in our DFT code, 2 runs (75 atoms): 45 to 75 s each on one H200.", "rev-vdW-DF2 single point in our DFT code (75 atoms): 21 s on 16 vCPUs (AMD EPYC).", "rev-vdW-DF2 relaxation with a search for a lower electronic state in our DFT code, 4 runs (75 atoms): 60 to 137 s each on 16 vCPUs (AMD EPYC, Intel Xeon).", "r²SCAN+rVV10 spin–orbit single point in our DFT code (75 atoms): 12 s on one H100.", "r²SCAN+rVV10 spin–orbit single point with a search for a lower electronic state in our DFT code, 3 runs (75 atoms): 20 to 29 s each on one H200.", "screened hybrid single point with a search for a lower electronic state in our DFT code (75 atoms): 47 s on one H100.", "HSE06 search for a lower electronic state in our DFT code (75 atoms): 352 s on 32 vCPUs (AMD EPYC).", "screened hybrid single point with a search for a lower electronic state in our DFT code (75 atoms): 1,382 s on 32 vCPUs (AMD EPYC).", "r²SCAN+rVV10 spin–orbit single point with a search for a lower electronic state in our DFT code (75 atoms): 760 s on 32 vCPUs (Intel Xeon)."]}